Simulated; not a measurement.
{"molecule": "TaCl5", "what": "How tantalum pentachloride ionises, takes up an electron and breaks into ions, in the gas", "formula": "Cl5Ta", "about": "Each species is calculated as one molecule in vacuum, in its lowest form found. Molecules are chosen to fill series, and some have never been made.", "series": ["The ions of MCl5, in the gas", "The ions of TaCl4X, in the gas", "The ions of TaX5, in the gas", "The ions of TaH₅₋ₙClₙ, in the gas", "The ions of TaMe₅₋ₙClₙ, in the gas", "The ions of TaF₅₋ₙClₙ, in the gas", "The ions of TaClₙ, in the gas", "The ions of TaCl₅₋ₙBrₙ, in the gas", "The ions of TaCl₅₋ₙIₙ, in the gas", "The ions of TaCl₅₋ₙ(NH2)ₙ, in the gas", "The ions of TaCl₅₋ₙ(NMe2)ₙ, in the gas", "The ions of TaCl₅₋ₙ(OMe)ₙ, in the gas", "The ions of TaCl₅₋ₙ(OEt)ₙ, in the gas", "The ions of TaCl₅₋ₙ(OiPr)ₙ, in the gas", "Ions by the loss of Cl from MCl5, in the gas", "Ions by the loss of Cl from TaCl4X, in the gas", "Ions by the loss of X from TaCl4X, in the gas", "Ions by the loss of X from TaX5, in the gas", "Ions by the loss of Cl from TaH₅₋ₙClₙ, in the gas", "Ions by the loss of Cl from TaF₅₋ₙClₙ, in the gas", "Ions by the loss of Cl from TaClₙ, in the gas", "Ions by the loss of Cl from TaCl₅₋ₙBrₙ, in the gas", "Ions by the loss of Cl from TaCl₅₋ₙ(OiPr)ₙ, in the gas"], "method": {"program": "PySCF 2.15.1, with density fitting. Our own code converges most of its orbitals, by direct minimisation, moves the atoms, and does some of its sums in a faster order.", "structures": "Relaxed in ωB97X-D3(BJ) and def2-TZVP (def2-SVP on C and H past 12 atoms), with core potentials beyond Kr, and with diffuse s and p functions for an anion. Differences of its forces gave the harmonic vibrations. Hirshfeld's charges and spins rest on spherical, spin-restricted Hartree–Fock atoms in their ground configurations, with fractional fillings.", "search": "A neutral's shapes, conformers and spins were searched with the learned potential OrbMol-v2, and then with DFT. Each ion was relaxed in its likely spins, first in def2-SVP, from the neutral's structure, from forms that the potential proposed and, with up to 8 atoms, from stretched and bent ones. It's the lowest form that any start reached, even if its bonds changed. Other isomers weren't searched for, and may lie lower.", "energies": "Differences of single points on those structures, with all electrons and scalar relativity (X2C), in x2c-TZVPPall with diffuse s, p and d functions (on H, x2c-TZVPall with a diffuse s). Each electronic state is the lowest found in ωB97X-D3(BJ), and the other methods start from it. Open shells are unrestricted, and so is a singlet where that was found to lower it. The main method is ωB97M-V, whose VV10 term is added after convergence, and B2GP-PLYP is a double hybrid. Each species has the spin that is lowest in ωB97M-V, unless all three other functionals put another lower. PBE0, and r²SCAN more so, tend to spread a hole or an extra electron too widely, which makes such ions too stable. An anion counts only if it holds its electron, in ωB97M-V and at its own structure, since the energy of one that doesn't depends on the basis.", "CCSD(T)": "On BHandHLYP's determinant of the same state, in x2c-QZVPPall with diffuse s to f functions (on H, x2c-TZVPPall with diffuse s and p). The empty orbitals are cut to the natural ones with fillings over about 10⁻⁴, and MP2 adds the rest. The valence is correlated, with the outer core of groups 1 to 12 and the filled d shell of groups 13 and 14. It isn't extrapolated to a complete basis.", "shared_terms": "Every method's value includes the same spin–orbit shift, from two-component X2C with Boettger's screening, in a split-valence basis, with 30% exact and 70% non-collinear Slater exchange, whose spin part is scaled where a transition metal's spin would otherwise change. In tests that scaling itself lowered a state by up to 0.14 eV (2% of an ionisation energy), and which states had it isn't recorded. The shift can also miss much of a degenerate level's lowering, which matters most in small radicals of heavy metals. Adiabatic values and thresholds are for 0 K, with the same unscaled zero-point energies. Vertical ones have none. An affinity is positive where the anion lies below the neutral.", "neutrals_whose_search_was_refined_in_PBE0-D3(BJ)_in_dft": ["TaCl5", "TaCl4"]}, "checks_against_measurements": ["On 24 measured vertical ionisation energies of transition metals' compounds (d⁰ and d¹⁰ halides and oxides, metallocenes and two carbonyls), ωB97M-V is off by a mean of 0.22 eV (2.3%), which passes the limit of 5% that was set beforehand, as do its trends. It had no case like this one, so this counts as unchecked.", "On 23 measured adiabatic ionisation energies of transition metals' compounds (small oxides, carbonyls, Cp compounds and three monofluorides), ωB97M-V is off by a mean of 0.22 eV (2.9%), which passes the limit of 5% that was set beforehand, as do its trends. It had no case like this one, so this counts as unchecked.", "On 36 measured adiabatic electron affinities of transition metals' compounds (mostly oxides and carbonyls, with only two halides), ωB97M-V is off by a mean of 0.20 eV (9.8%), which passes the limit of 12% that was set beforehand, as do its trends. It had no case like this one, so this counts as unchecked.", "On 14 measured vertical detachment energies (two thirds of them of metal halides' closed-shell anions), ωB97M-V is off by a mean of 0.13 eV (2.7%), but that is too few to judge. It gave no value for 1 more. Its mean signed error is -2.0%, and its largest is 0.22 eV. Its differences between related molecules are 17% off, and 5 of the 5 that are clearly not zero have the right sign. The other methods' mean errors are PBE0-D3(BJ) 11.1% on 14, r²SCAN-D4 15.0% on 14, B2GP-PLYP-D3(BJ) 5.4% on 14, CCSD(T) 1.2% on 14.", "On 16 measured thresholds of dissociative ionisation (of halomethanes, three hydrides and three carbonyls), ωB97M-V is off by a mean of 0.25 eV (2.1%), which passes the limit of 3% that was set beforehand, as do its trends. It had no case like this one, so this counts as unchecked.", "Vertical affinities and the other thresholds have no check of their own."], "check_of_the_search": "120 of these molecules, of up to 25 atoms, were drawn at random and calculated again from other starts, with twice the search. Of 63 main-group ones, 59 kept their ionisation energies and adiabatic affinity within 0.05 eV (about 0.5% of an ionisation energy), and in 1 a value changed by over 0.2 eV or only one search found the ion. Of 57 with a transition metal, 54 kept their ionisation energies and adiabatic affinity within 0.05 eV (about 0.5% of an ionisation energy), and in none a value changed by over 0.2 eV or only one search found the ion.", "check_in_a_second_code": "Psi4 1.11 repeated ωB97M-V's single points for 56 small molecules drawn at random, from its own first guess and with no search for the electronic state. Of 99 adiabatic ionisation energies and affinities, 88 agree within 0.02 eV (about 0.2% of an ionisation energy, or 1% of an affinity), and 9 differ by over 0.1 eV. In 8 of those Psi4's total energies are the higher, as they would be if it stopped in a higher state. The median difference is 0.3 meV. ", "doubts": ["Some of these results are doubtful; see the notes after them."], "ionisation": {"vertical_ionisation_energy": {"eV": {"ωB97M-V": 11.37, "PBE0-D3(BJ)": 10.91, "r²SCAN-D4": 10.59, "B2GP-PLYP-D3(BJ)": 11.3, "CCSD(T)": 11.32}, "agreement": "They agree on its sign, and span 0.78 eV (7% of ωB97M-V's).", "of_which_eV": {"spin–orbit": -0.03}}, "adiabatic_ionisation_energy": {"eV": {"ωB97M-V": 10.29, "PBE0-D3(BJ)": 10.12, "r²SCAN-D4": 10.08, "B2GP-PLYP-D3(BJ)": 10.24, "CCSD(T)": 10.32}, "agreement": "They agree on its sign, and span 0.24 eV (2% of ωB97M-V's).", "of_which_eV": {"zero-point": 0.0, "spin–orbit": -0.01}}, "the_ion's_relaxation_from_the_neutral's_structure_in_ωB97M-V_eV": -1.1, "the_orbital_that_is_emptied_in_ωB97M-V": {"percent_on": {"Cl 3p": 99}, "rms_radius_Å": 2.2, "without_that_electron_it_is_a": "doublet"}}, "attachment": {"vertical_electron_affinity": {"eV": {"ωB97M-V": 2.46, "PBE0-D3(BJ)": 2.28, "r²SCAN-D4": 2.1, "B2GP-PLYP-D3(BJ)": 2.2, "CCSD(T)": 2.31}, "agreement": "They agree on its sign, and span 0.36 eV (15% of ωB97M-V's).", "of_which_eV": {"spin–orbit": 0.13}}, "adiabatic_electron_affinity": {"eV": {"ωB97M-V": 2.74, "PBE0-D3(BJ)": 2.5, "r²SCAN-D4": 2.35, "B2GP-PLYP-D3(BJ)": 2.47, "CCSD(T)": 2.59}, "agreement": "They agree on its sign, and span 0.39 eV (14% of ωB97M-V's).", "of_which_eV": {"zero-point": 0.03, "spin–orbit": 0.1}}, "anion's_vertical_detachment_energy": {"eV": {"ωB97M-V": 3.02, "PBE0-D3(BJ)": 2.78, "r²SCAN-D4": 2.58, "B2GP-PLYP-D3(BJ)": 2.7, "CCSD(T)": 2.81}, "agreement": "They agree on its sign, and span 0.44 eV (15% of ωB97M-V's).", "of_which_eV": {"spin–orbit": 0.11}}, "the_ion's_relaxation_from_the_neutral's_structure_in_ωB97M-V_eV": -0.27, "the_extra_electron's_orbital_in_the_relaxed_anion_in_ωB97M-V": {"percent_on": {"Ta 5d": 67, "Cl 3p": 25, "beyond the free atoms' filled and partly filled shells": 7}, "rms_radius_Å": 1.7, "without_that_electron_it_is_a": "singlet"}}, "breaking": {"a_threshold_is": "The least energy that an electron has to bring, for two parts at rest in their lowest forms. An ion can appear later than that, since no barrier or rate of breaking is calculated, and attachment happens only at the molecule's resonances, which aren't calculated either. A negative threshold means that the step gives out energy. To break a bond into neutrals or an ion pair, an electron usually has to excite the molecule first, which can take several eV more than the energy given. Only the breaks that are listed were calculated, and another, such as one within a ligand or the loss of H2 or HX, may need less.", "breaks": [{"parts": [{"species": "TaCl4", "name": "tantalum tetrachloride", "spins": {"TaCl4": "doublet", "TaCl4⁺": "singlet", "TaCl4⁻": "triplet"}, "in_ωB97M-V_eV": {"adiabatic ionisation energy": 7.26, "adiabatic electron affinity": 1.92}}, {"species": "Cl", "name": "chlorine atom", "spins": {"Cl": "doublet", "Cl⁺": "triplet", "Cl⁻": "singlet"}, "in_ωB97M-V_eV": {"adiabatic ionisation energy": 12.99, "adiabatic electron affinity": 3.59}}], "thresholds": [{"bond dissociation energy at 0 K": "TaCl5 → TaCl4 + Cl", "eV": {"ωB97M-V": 3.52, "PBE0-D3(BJ)": 3.63, "r²SCAN-D4": 3.77, "B2GP-PLYP-D3(BJ)": 3.73, "CCSD(T)": 3.6}, "agreement": "They agree on its sign, and span 0.25 eV (7% of ωB97M-V's).", "of_which_eV": {"zero-point": -0.05, "spin–orbit": -0.08}}, {"dissociative ionisation": "e⁻ + TaCl5 → TaCl4⁺ + Cl + 2 e⁻", "eV": {"ωB97M-V": 10.77, "PBE0-D3(BJ)": 10.77, "r²SCAN-D4": 10.79, "B2GP-PLYP-D3(BJ)": 10.75, "CCSD(T)": 10.74}, "agreement": "They agree on its sign, and span 0.05 eV (0% of ωB97M-V's).", "of_which_eV": {"zero-point": -0.03, "spin–orbit": -0.06}, "dissociation_energy_of_TaCl5⁺_into_these_in_ωB97M-V_eV": 0.49}, {"dissociative ionisation": "e⁻ + TaCl5 → TaCl4 + Cl⁺ + 2 e⁻", "eV": {"ωB97M-V": 16.5, "PBE0-D3(BJ)": 16.61, "r²SCAN-D4": 16.8, "B2GP-PLYP-D3(BJ)": 16.61, "CCSD(T)": 16.5}, "agreement": "They agree on its sign, and span 0.30 eV (2% of ωB97M-V's).", "of_which_eV": {"zero-point": -0.05, "spin–orbit": -0.05}, "dissociation_energy_of_TaCl5⁺_into_these_in_ωB97M-V_eV": 6.22}, {"dissociative attachment": "e⁻ + TaCl5 → TaCl4⁻ + Cl", "eV": {"ωB97M-V": 1.59, "PBE0-D3(BJ)": 1.84, "r²SCAN-D4": 2.07, "B2GP-PLYP-D3(BJ)": 1.98, "CCSD(T)": 1.78}, "agreement": "They agree on its sign, and span 0.48 eV (30% of ωB97M-V's).", "of_which_eV": {"zero-point": -0.08, "spin–orbit": -0.1}, "dissociation_energy_of_TaCl5⁻_into_these_in_ωB97M-V_eV": 4.33}, {"dissociative attachment": "e⁻ + TaCl5 → TaCl4 + Cl⁻", "eV": {"ωB97M-V": -0.07, "PBE0-D3(BJ)": 0.12, "r²SCAN-D4": 0.2, "B2GP-PLYP-D3(BJ)": 0.22, "CCSD(T)": 0.08}, "agreement": "They disagree on its sign, and span 0.29 eV (414% of ωB97M-V's).", "of_which_eV": {"zero-point": -0.05, "spin–orbit": -0.04}, "dissociation_energy_of_TaCl5⁻_into_these_in_ωB97M-V_eV": 2.67}, {"ion pair": "e⁻ + TaCl5 → TaCl4⁺ + Cl⁻ + e⁻", "eV": {"ωB97M-V": 7.19, "PBE0-D3(BJ)": 7.25, "r²SCAN-D4": 7.22, "B2GP-PLYP-D3(BJ)": 7.24, "CCSD(T)": 7.21}, "agreement": "They agree on its sign, and span 0.06 eV (1% of ωB97M-V's).", "of_which_eV": {"zero-point": -0.03, "spin–orbit": -0.02}}]}], "notes": ["In ωB97M-V the lowest dissociative ionisation here is e⁻ + TaCl5 → TaCl4⁺ + Cl + 2 e⁻, at 10.77 eV. It's the lowest in the other methods too.", "In ωB97M-V the lowest dissociative attachment here is e⁻ + TaCl5 → TaCl4 + Cl⁻, at -0.07 eV. It's the lowest in the other methods too."]}, "structures": [{"species": "TaCl5", "spin": "singlet", "in_ωB97X-D3(BJ)": {"parts": [{"part": "Ta", "count": 1, "Hirshfeld_charge_e": 0.61}, {"part": "Cl", "count": 3, "distances_Å": {"Ta–Cl": 2.267}, "Hirshfeld_charge_e": -0.1}, {"part": "Cl", "count": 2, "distances_Å": {"Ta–Cl": 2.312}, "Hirshfeld_charge_e": -0.16}], "angles_degrees": {"Cl–Ta–Cl": [90, 120, 180]}, "zero_point_energy_eV": 0.183, "harmonic_wavenumbers_cm⁻¹": "62 63 141 142 168 187 188 346 384 422 422 425", "atoms_Å": "Ta 0.000 0.000 0.000; Cl -1.528 -1.190 -1.179; Cl 1.695 -1.302 -0.882; Cl 0.946 1.847 -0.912; Cl -1.695 1.302 0.882; Cl 0.581 -0.653 2.092"}}, {"species": "TaCl5⁺", "spin": "doublet", "⟨S²⟩_in_ωB97M-V": 0.76, "starts_relaxed": {"by the learned potential": 18, "by DFT": 7}, "in_ωB97X-D3(BJ)": {"parts": [{"part": "Ta", "count": 1, "Hirshfeld_charge_e": 0.67, "Hirshfeld_spin": 0.01}, {"part": "Cl", "count": 2, "distances_Å": {"Ta–Cl": 2.204}, "Hirshfeld_charge_e": 0.05, "Hirshfeld_spin": 0.0}, {"part": "Cl", "count": 1, "distances_Å": {"Ta–Cl": 2.226}, "Hirshfeld_charge_e": 0.01, "Hirshfeld_spin": 0.0}, {"part": "Cl", "count": 1, "distances_Å": {"Ta–Cl": 2.379}, "Hirshfeld_charge_e": 0.12, "Hirshfeld_spin": 0.48}, {"part": "Cl", "count": 1, "distances_Å": {"Ta–Cl": 2.429}, "Hirshfeld_charge_e": 0.1, "Hirshfeld_spin": 0.51}], "angles_degrees": {"Cl–Ta–Cl": [63, 88, 94, 95, 101, 102, 110, 122, 125, 151]}, "zero_point_energy_eV": 0.184, "harmonic_wavenumbers_cm⁻¹": "21 101 123 130 145 151 252 266 389 449 469 475", "atoms_Å": "Ta 0.000 0.000 0.000; Cl -1.621 -1.125 -0.982; Cl 1.806 -0.832 -1.000; Cl 0.666 2.152 -0.765; Cl -1.395 1.872 0.669; Cl 0.269 -0.738 2.062"}}, {"species": "TaCl5⁻", "spin": "doublet", "⟨S²⟩_in_ωB97M-V": 0.75, "starts_relaxed": {"by the learned potential": 18, "by DFT": 7}, "in_ωB97X-D3(BJ)": {"parts": [{"part": "Ta", "count": 1, "Hirshfeld_charge_e": 0.41, "Hirshfeld_spin": 0.78}, {"part": "Cl", "count": 2, "distances_Å": {"Ta–Cl": 2.33}, "Hirshfeld_charge_e": -0.25, "Hirshfeld_spin": 0.04}, {"part": "Cl", "count": 2, "distances_Å": {"Ta–Cl": 2.405}, "Hirshfeld_charge_e": -0.34, "Hirshfeld_spin": 0.07}, {"part": "Cl", "count": 1, "distances_Å": {"Ta–Cl": 2.324}, "Hirshfeld_charge_e": -0.22, "Hirshfeld_spin": 0.0}], "angles_degrees": {"Cl–Ta–Cl": [90, 114, 122, 125, 180]}, "zero_point_energy_eV": 0.152, "harmonic_wavenumbers_cm⁻¹": "15 62 110 128 130 143 158 299 317 339 369 375", "atoms_Å": "Ta 0.000 0.000 0.000; Cl 1.465 0.767 1.642; Cl -0.140 2.219 -0.916; Cl 0.135 -2.219 0.917; Cl -2.313 -0.058 0.211; Cl 1.072 -0.732 -1.939"}}], "notes_on_the_results": {"doubts": ["The singlet of TaCl4⁻ lies too close to its triplet to be sure of its spin."]}, "run_times": ["ωB97X-D3(BJ) relaxations of a neutral species, with its vibrations, and its single points in four functionals and with spin–orbit coupling, and its ions at that structure, its Hartree–Fock orbitals and its dipole in small fields, in PySCF, 2 runs (5 to 6 atoms): 790 to 1,146 s each on 8 vCPUs (AMD EPYC).", "CCSD(T) in a quadruple-zeta basis, in PySCF, 6 runs (6 atoms): 637 to 5,698 s each on 32 vCPUs (AMD EPYC, Intel Xeon).", "search over the ions' shapes, conformers and spins, with the learned potential OrbMol-v2, 2 runs (5 to 6 atoms): 26 to 27 s each on 4 vCPUs (AMD EPYC).", "ωB97X-D3(BJ) relaxations of a cation, with its vibrations, and its single points in four functionals and with spin–orbit coupling, in PySCF, 2 runs (5 to 6 atoms): 286 to 1,371 s each on 8 vCPUs (AMD EPYC).", "ωB97X-D3(BJ) relaxations of an anion, with its vibrations, and its single points in four functionals and with spin–orbit coupling, in PySCF, 2 runs (5 to 6 atoms): 1,270 to 1,325 s each on 8 vCPUs (AMD EPYC).", "CCSD(T) in a quadruple-zeta basis, in PySCF, 6 runs (5 atoms): 331 to 4,240 s each on 16 vCPUs (AMD EPYC, Intel Xeon).", "ωB97X-D3(BJ) relaxations of a neutral species, with its vibrations, and its single points in four functionals and with spin–orbit coupling, and its ions at that structure, its Hartree–Fock orbitals and its dipole in small fields, in PySCF (1 atoms): 20 s on 4 vCPUs (AMD EPYC).", "CCSD(T) in a quadruple-zeta basis, in PySCF, 3 runs (1 atoms): 6 to 10 s each on 4 vCPUs (AMD EPYC).", "ωB97X-D3(BJ) relaxations of a cation, with its vibrations, and its single points in four functionals and with spin–orbit coupling, in PySCF (1 atoms): 14 s on 4 vCPUs (AMD EPYC).", "ωB97X-D3(BJ) relaxations of an anion, with its vibrations, and its single points in four functionals and with spin–orbit coupling, in PySCF (1 atoms): 13 s on 4 vCPUs (AMD EPYC)."]}